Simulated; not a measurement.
{"formula": "Mo2SbS2", "space_group": "P2_1/m", "property": "surface energy and work function", "of": {"face": "(0 0 1)", "terminations": ["S, with Sb at 0.25 Å beneath it as cut", "Mo, with S at 0.98 Å beneath it as cut"]}, "method": {"name": "r²SCAN on a slab", "program": "dft", "known_error": "In our r²SCAN tests, work functions were 0.2 eV too low on average and up to 0.7 (37 faces of 16 crystals), and five elements' mean surface energies within 21% of measurement; compounds' are untested."}, "notes": ["The surface stress is rough: in our test on one face of a metal, it went from 0.8 to 1.9 N/m with the mesh and the thickness.", "The cut breaks 9.5 Mo–Sb (2.91 Å) and 4.8 Mo–S (2.63 Å) bonds per nm², for the two new faces together.", "The slab's two sides differ, so its energy and stress are their means, and any pair of numbers is in the order of the terminations.", "The slab is bare and stoichiometric. A learned potential (PET-OMat) chose its cut and starting positions, from which r²SCAN relaxed it, with its middle held. A reconstruction may have been missed, and no other thickness was tried.", "The values leave out spin–orbit coupling."], "structure": {"cell": {"a": 6.558, "b": 3.203, "c": 9.496, "beta": 105.7}, "sites": [["Mo", "2e", 0.1032, 0.25, 0.1128], ["Mo", "2e", 0.3397, 0.25, 0.5209], ["Sb", "2e", 0.0016, 0.25, 0.6611], ["S", "2e", 0.4723, 0.25, 0.3113], ["S", "2e", 0.7356, 0.25, 0.0056]], "relaxed_in": "r²SCAN", "starting_structure": "a measured one from the Crystallography Open Database", "slab": {"atoms": 20, "thickness_A": 18.3, "surface_cell": {"a": 3.2, "b": 6.56, "gamma": 90.0}}}, "values": {"mean_surface_energy_J_per_m2": 1.1, "work_function_eV": [5.15, 3.6], "mean_tensile_surface_stress_averaged_over_directions_N_per_m": -0.3, "outer_atoms_move_out_from_slab_middle_A": [{"S": -0.07}, {"Mo": -0.08}]}, "ground_state": {"method": "r²SCAN", "program": "dft", "energy_above_hull_meV_per_atom": 0, "magnetic_order": "none"}, "run_times": {"this_property": ["The learned potential PET-OMat, first guess at the structure, which DFT may not use (10 atoms): 14 s on 4 vCPUs (Intel Xeon).", "The learned potential PET-OMat, screening and relaxations of candidate slabs, 3 runs (at most 112 atoms): from 45 s (1 face) to 4.3 min (13 faces) on 16 vCPUs, summing to 5.8 min.", "r²SCAN relaxation in a fixed cell, 3 runs (cell with vacuum, 6 steps): from 41 s (30 atoms, 48 k-points) to 56 s (20 atoms, 72 k-points) on 16 vCPUs (AMD EPYC), summing to 2.3 min.", "r²SCAN single point, 6 runs: from 15 s (10 atoms, 1,122 k-points) to 36 s (20 atoms, 153 k-points, cell with vacuum) on 16 vCPUs (AMD EPYC), summing to 2.7 min.", "Together these used 2.9 vCPU-hours.", "These runs were for 3 cuts of its faces together."]}}